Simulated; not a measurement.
{"formula": "Tl4CaPu3O12", "space_group": "Im-3m", "property": "Bader charges", "method": {"name": "r²SCAN+U (U = 1 eV on Pu), with Bader's analysis of the density", "program": "our DFT code", "known_error": "In our tests on over 100 crystals, our DFT code's and VASP's mean charges of an element differed by 0.01 e in the median, and by about 0.3 e at most, in perchlorates, where our DFT code's match a calculation with all the electrons."}, "notes": ["Sites are numbered by element in the order of the structure's list, and are given only where an element's atoms differ by 0.05 e or more.", "A Bader charge is not an oxidation state: in a salt it's usually smaller, and in an alloy it also counts how the atoms share the space.", "Our own script averages the atoms' charges, and gives any maximum of the density on a bond between two like atoms of a non-metal or metalloid to those atoms.", "The values leave out spin–orbit coupling.", "The remaining notes are on the crystal's structure and ground state.", "r²SCAN+U can choose the wrong magnetic order, or give one to a crystal that really has none."], "caution": "The crystal's structure or ground state is in some doubt; see the notes after the results.", "structure": {"cell": {"a": 8.609}, "sites": [["Tl", "8c", 0.25, 0.25, 0.25], ["Ca", "2a", 0, 0, 0], ["Pu", "6b", 0, 0.5, 0.5], ["O", "12d", 0.25, 0, 0.5], ["O", "12e", 0.2772, 0, 0]], "relaxed_in": "r²SCAN+U (U = 1 eV on Pu)", "starting_structure": "a calculated one from the Alexandria database"}, "values": {"mean_charges_e": {"Tl": 0.78, "Ca": 1.65, "Pu": 2.69, "O": -1.07}, "charges_of_unlike_sites_e": {"O1": -1.1, "O2": -1.03}, "mean_basin_volumes_Å3": {"Tl": 25.2, "Ca": 12.2, "Pu": 13.6, "O": 13.8}}, "ground_state": {"method": "r²SCAN+U", "program": "our DFT code", "energy_above_hull_meV_per_atom": 150, "magnetic_order": "ferromagnetic"}, "notes_on_the_results": {"notes": ["The remaining notes are on the crystal's structure and ground state.", "The ground state's moments on plutonium are the spins alone, without the orbital moments that spin–orbit coupling brings. The real moments on plutonium, and their order, may be quite different, or they may vanish.", "An order of the f orbitals shifts atoms by up to 0.03 Å, which is averaged out in the structure that is given."]}, "run_times": {"this_property": ["Our DFT code, r²SCAN+U single point with Bader charges (20 atoms, 256 k-points, spin-polarised): 94 s on 16 vCPUs (Intel Xeon)."]}}